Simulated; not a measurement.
{"formula": "MgS", "space_group": "F-43m", "property": "vacancy", "of": {"defect": "S vacancy", "charge": 0}, "method": {"name": "r²SCAN supercell, relaxed in a fixed cell", "program": "dft", "known_error": "In 25 pure metals the vacancy's energy was 0.3 eV from the measured one on average and up to 1.1 eV off, and five vacancies other than O's in compounds with a gap were 0.2 to 1.1 eV too low; no alloy or metallic compound was checked, and of magnetic compounds only two oxides, whose O vacancies were 0.3 and 0.9 eV too high."}, "notes": ["It is in a supercell of 64 atoms that repeats every 11.3 Å.", "In the compound the chemical potential of S is at most its element's, and wherever it is lower, the vacancy costs less by as much.", "Only the neutral defect was calculated, though in a crystal with a gap a charged one may cost less.", "The remaining notes are on the crystal's structure and ground state.", "The gap in r²SCAN is typically 20 to 30% too narrow, by our tests."], "structure": {"cell": {"a": 5.663}, "sites": [["Mg", "4a", 0, 0, 0], ["S", "4c", 0.25, 0.25, 0.25]], "relaxed_in": "r²SCAN", "starting_structure": "a calculated one from the Open Quantum Materials Database"}, "values": {"formation_energy_with_its_atom_put_in_its_element_eV": 4.8, "the_same_with_no_atom_moved_eV": 5.06, "element_as": "orthorhombic S₈ (space group Fddd)", "change_of_net_moment_muB": 0.0}, "ground_state": {"method": "r²SCAN", "program": "dft", "energy_above_hull_meV_per_atom": 31, "magnetic_order": "none"}, "notes_on_the_results": {"notes": ["Relaxing moves the nearest atoms: 4 Mg by 0.21 Å inwards on average.", "The crystal's gap in r²SCAN is 4.14 eV, and the vacancy leaves 2.0 electrons in it, about 1.5 eV above the valence band.", "A learned potential (PET-OMat) gave DFT its first guess, and found no other low minimum by pushing the atoms around this vacancy.", "The remaining notes are on the crystal's structure and ground state.", "The crystal lies 31 meV per atom above another structure of this formula, a measured one (COD 9008672) in space group Fm-3m."]}, "run_times": {"this_property": ["The learned potential PET-OMat, relaxations of a supercell with a vacancy (63 atoms, 1 defect position): 41 s on 16 vCPUs (AMD EPYC).", "r²SCAN relaxation in a fixed cell, 2 runs (4 k-points, 4 steps): 12 s (63 atoms) and 12 s (64 atoms) on 16 vCPUs (AMD EPYC).", "r²SCAN single point, 5 runs: from 5 s (2 atoms, 128 k-points) to 56 s (63 atoms, 4 k-points, spin-polarised) on 4 vCPUs (AMD EPYC), summing to 2.5 min.", "r²SCAN single point (63 atoms, 3×3×3 k-mesh): 28 s on 16 vCPUs (AMD EPYC).", "Together these used 35 vCPU-minutes.", "Its runs, timed or not, include those on the perfect crystal, but not any shared ones behind its element's energy."]}}